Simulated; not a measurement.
{"material": "amorphous Ti₀.₈Zr₀.₂O₂ on GaAs", "family": "amorphous insulators on silicon, germanium and other cubic channels", "design": {"channel": "GaAs", "host": "Ti", "guest": "Zr", "share": 0.2, "nitrogen": 0}, "what": "one periodic stack of amorphous Ti₀.₈Zr₀.₂O₂ and GaAs(001), with two interfaces", "formula": "Ga48Ti36Zr9As40O102", "method": "A stack is periodic, with two abrupt interfaces on GaAs(001), and has no native oxide, interlayer, hydrogen or fixed charge. Both of the channel's faces end in Ga. The insulator has just enough extra anions to take the electrons of the faces' cut bonds. The insulator was melted and quenched between the faces by the learned potential PET-MAD, with every mass set to 25 u, under restraints that keep the channel whole, its back bonds free of anions, the anions apart and the film unpolarised. Then r²SCAN relaxed it for up to about eight steps at one k-point, with the channel's inner planes held, and lined up the two sides by the potentials at their atoms. The insulator's edges are medians over 6 cells of the glass alone, which PET-MAD quenched and r²SCAN relaxed. They are from PBE0 with 1/ε∞ of exact exchange, in one snapshot of PET-MAD's zero-point and 300 K vibrations. The channel's edges are HSE06's at r²SCAN's lattice, with the valence edge raised as spin–orbit coupling raises r²SCAN's. The code is our DFT code, but for the channel's lattice and spin–orbit shift and the glass's ε∞, which are VASP's.", "check_against_measurements": {"summary": "This method failed its check, against internal photoemission from one group on 12 channels and photoemission from seven groups on silicon. Between channels, a change in the insulator's conduction edge over the channel's valence edge was 0.68 eV off (root mean square), where 0.5 was allowed and predicting no change gives 0.70. A change of insulator was 0.69 eV off for electrons, against 0.64, and 0.87 for holes, against 0.92. Without silica, both were about twice as far off as predicting no change. Against internal photoemission, the conduction edges of insulators other than silica lay 0.5 eV too low on silicon, on average, and 0.5 eV too high on germanium. Barriers for holes were 0.7 eV too high on average, and Al₂O₃'s and HfO₂'s on silicon 0.9 to 2.3 eV too high. Nine of the alloy channels weren't compared, SiGe among them. The channel's gap, which the barrier for electrons subtracts, is unchecked, as are the density, the permittivity and the bonds.", "properties": {}}, "caveats": ["The potential feels no long-range field, and it sets where the ions near the interface end up, and so the interface's dipole. Melting eight pairs again in r²SCAN moved their mean barriers by up to 0.7 eV, and the standard errors leave that out.", "A stack has a gap if r²SCAN gives it over 0.3 eV at its one k-point. The others are averaged in, and the mean is unsound if they are the majority.", "By our own rule, a cell is partly crystallised if its cations' strongest Bragg peak is over half a perfect crystal's. Glassy ones have 0.15 to 0.4 of it, and some lie between.", "The hybrid's gaps of these glasses can miss those of real films by about 2 eV either way. Silica's is 9.9 eV against a measured 8.9 (Afanas'ev and Stesmans, 2000)."], "this_stack": {"electron_barrier_ev": 0.581, "hole_barrier_ev": 2.967, "r2scan_gap_at_one_k_point_ev": 1.426}, "mean_of_all_stacks": {"electron_barrier_ev": 0.721, "hole_barrier_ev": 2.827, "percent_with_a_gap": 100.0}, "partly_crystallised": false, "strongest_bragg_peak_of_the_cations": 0.242, "mean_atom_of_the_channel_faces": {"bonds_to_insulator_anions": 2.0, "bonds_to_insulator_cations": 0.062, "bonds_along_the_face": 0.0, "share_with_under_four_bonds": 0.0}, "largest_force_left_ev_angstrom": 0.06, "quench_ps": 13.8, "structure_from_learned_potential": {"lattice_angstrom": [[11.336, 0.0, 0.0], [0.0, 11.336, 0.0], [0.0, 0.0, 32.237]], "sites_fractional": [["Ga", 0.9884, 0.99, 0.427], ["Ga", 0.2166, 0.2158, 0.4368], ["Ga", 0.9937, 0.5096, 0.4388], ["Ga", 0.2205, 0.6967, 0.4399], ["Ga", 0.5033, 0.0041, 0.4473], ["Ga", 0.8108, 0.2619, 0.4421], ["Ga", 0.4866, 0.4821, 0.4419], ["Ga", 0.7602, 0.7958, 0.4373], ["As", 0.1197, 0.375, 0.3964], ["As", 0.3762, 0.1218, 0.3991], ["As", 0.1301, 0.8585, 0.3964], ["As", 0.3705, 0.6092, 0.3946], ["As", 0.6348, 0.3652, 0.4033], ["As", 0.8741, 0.1267, 0.387], ["As", 0.6092, 0.8804, 0.394], ["As", 0.8647, 0.6352, 0.398], ["Ga", 0.0026, 0.2543, 0.349], ["Ga", 0.2526, 0.9958, 0.3536], ["Ga", 0.9978, 0.747, 0.3517], ["Ga", 0.2466, 0.4933, 0.3505], ["Ga", 0.5034, 0.2504, 0.3551], ["Ga", 0.7403, 0.9969, 0.3499], ["Ga", 0.4936, 0.7447, 0.3519], ["Ga", 0.7445, 0.4975, 0.3549], ["As", 0.125, 0.125, 0.3077], ["As", 0.375, 0.375, 0.3077], ["As", 0.125, 0.625, 0.3077], ["As", 0.375, 0.875, 0.3077], ["As", 0.625, 0.125, 0.3077], ["As", 0.875, 0.375, 0.3077], ["As", 0.625, 0.625, 0.3077], ["As", 0.875, 0.875, 0.3077], ["Ga", 0.0, 0.0, 0.2637], ["Ga", 0.25, 0.25, 0.2637], ["Ga", 0.0, 0.5, 0.2637], ["Ga", 0.25, 0.75, 0.2637], ["Ga", 0.5, 0.0, 0.2637], ["Ga", 0.75, 0.25, 0.2637], ["Ga", 0.5, 0.5, 0.2637], ["Ga", 0.75, 0.75, 0.2637], ["As", 0.125, 0.375, 0.2198], ["As", 0.375, 0.125, 0.2198], ["As", 0.125, 0.875, 0.2198], ["As", 0.375, 0.625, 0.2198], ["As", 0.625, 0.375, 0.2198], ["As", 0.875, 0.125, 0.2198], ["As", 0.625, 0.875, 0.2198], ["As", 0.875, 0.625, 0.2198], ["Ga", 0.0, 0.25, 0.1758], ["Ga", 0.25, 0.0, 0.1758], ["Ga", 0.0, 0.75, 0.1758], ["Ga", 0.25, 0.5, 0.1758], ["Ga", 0.5, 0.25, 0.1758], ["Ga", 0.75, 0.0, 0.1758], ["Ga", 0.5, 0.75, 0.1758], ["Ga", 0.75, 0.5, 0.1758], ["As", 0.125, 0.125, 0.1319], ["As", 0.375, 0.375, 0.1319], ["As", 0.125, 0.625, 0.1319], ["As", 0.375, 0.875, 0.1319], ["As", 0.625, 0.125, 0.1319], ["As", 0.875, 0.375, 0.1319], ["As", 0.625, 0.625, 0.1319], ["As", 0.875, 0.875, 0.1319], ["Ga", 0.0, 0.0042, 0.0878], ["Ga", 0.2501, 0.2525, 0.0854], ["Ga", 0.9994, 0.4971, 0.0886], ["Ga", 0.2519, 0.7535, 0.0876], ["Ga", 0.497, 0.0022, 0.0865], ["Ga", 0.7484, 0.2528, 0.0862], ["Ga", 0.4963, 0.501, 0.0881], ["Ga", 0.7428, 0.7546, 0.0894], ["As", 0.1199, 0.3786, 0.0403], ["As", 0.3799, 0.1318, 0.0404], ["As", 0.1335, 0.8863, 0.0441], ["As", 0.3729, 0.6271, 0.0428], ["As", 0.6251, 0.3853, 0.0447], ["As", 0.8766, 0.1261, 0.0419], ["As", 0.6121, 0.867, 0.043], ["As", 0.8663, 0.6224, 0.051], ["Ga", 0.0173, 0.2325, 0.9961], ["Ga", 0.2426, 0.0235, 0.9962], ["Ga", 0.9902, 0.7539, 0.0151], ["Ga", 0.2154, 0.54, 0.0011], ["Ga", 0.5109, 0.263, 0.9985], ["Ga", 0.7668, 0.9693, 0.0073], ["Ga", 0.5193, 0.7153, 0.9947], ["Ga", 0.7368, 0.5238, 0.0007], ["O", 0.8679, 0.5646, 0.834], ["O", 0.3109, 0.794, 0.7849], ["Ti", 0.4302, 0.8811, 0.5962], ["Ti", 0.7394, 0.2693, 0.5816], ["Ti", 0.294, 0.625, 0.7917], ["O", 0.1481, 0.8392, 0.5212], ["O", 0.5087, 0.0299, 0.5943], ["Ti", 0.4364, 0.1279, 0.7688], ["O", 0.7493, 0.4531, 0.8949], ["Ti", 0.4623, 0.1965, 0.5951], ["O", 0.5484, 0.8482, 0.7342], ["O", 0.1436, 0.1296, 0.7354], ["O", 0.9802, 0.0079, 0.5265], ["Ti", 0.8889, 0.3986, 0.526], ["O", 0.874, 0.8476, 0.9905], ["O", 0.4458, 0.5672, 0.899], ["O", 0.1609, 0.9026, 0.696], ["O", 0.9421, 0.7365, 0.9236], ["Ti", 0.2628, 0.507, 0.5816], ["O", 0.8672, 0.1633, 0.485], ["Ti", 0.3688, 0.4396, 0.919], ["O", 0.3236, 0.2261, 0.7911], ["Ti", 0.4519, 0.8793, 0.7793], ["O", 0.8909, 0.3976, 0.4646], ["Ti", 0.0654, 0.6412, 0.927], ["Zr", 0.9332, 0.9178, 0.8199], ["O", 0.1827, 0.7359, 0.9054], ["O", 0.8452, 0.4428, 0.9694], ["O", 0.425, 0.2403, 0.5438], ["O", 0.0232, 0.1786, 0.6459], ["O", 0.6753, 0.8006, 0.4869], ["O", 0.4632, 0.7888, 0.5485], ["O", 0.256, 0.5348, 0.9442], ["O", 0.1433, 0.141, 0.9762], ["O", 0.7322, 0.9724, 0.9493], ["O", 0.0136, 0.2905, 0.5287], ["O", 0.8947, 0.3335, 0.5881], ["Ti", 0.102, 0.9518, 0.5623], ["O", 0.7178, 0.1285, 0.5553], ["Ti", 0.2396, 0.2454, 0.8435], ["O", 0.6867, 0.6481, 0.5517], ["O", 0.0465, 0.8994, 0.6106], ["O", 0.7919, 0.1406, 0.6288], ["Ti", 0.7053, 0.3074, 0.8604], ["O", 0.4201, 0.7605, 0.9513], ["O", 0.5675, 0.9646, 0.8858], ["Ti", 0.3211, 0.8438, 0.516], ["O", 0.3558, 0.0036, 0.7432], ["O", 0.6813, 0.2238, 0.8122], ["Zr", 0.1116, 0.086, 0.9134], ["O", 0.2122, 0.2367, 0.4931], ["O", 0.561, 0.8069, 0.8117], ["O", 0.1315, 0.1178, 0.5625], ["O", 0.9935, 0.724, 0.6809], ["Ti", 0.1761, 0.2828, 0.7472], ["O", 0.824, 0.2237, 0.7145], ["O", 0.1194, 0.3083, 0.8022], ["O", 0.3478, 0.2369, 0.631], ["O", 0.0294, 0.7533, 0.8351], ["O", 0.3487, 0.4941, 0.6313], ["Ti", 0.5807, 0.6975, 0.5139], ["O", 0.6359, 0.6234, 0.9756], ["O", 0.8776, 0.3252, 0.7817], ["O", 0.5671, 0.1736, 0.7407], ["O", 0.9333, 0.7546, 0.548], ["O", 0.8685, 0.2876, 0.867], ["Ti", 0.9024, 0.3919, 0.9216], ["O", 0.7327, 0.3652, 0.5363], ["O", 0.1128, 0.9224, 0.7881], ["Ti", 0.7253, 0.5707, 0.8565], ["O", 0.5561, 0.5834, 0.4785], ["O", 0.2927, 0.3431, 0.7144], ["Ti", 0.3271, 0.3433, 0.5172], ["Ti", 0.3838, 0.9968, 0.9016], ["O", 0.9569, 0.5371, 0.5289], ["Ti", 0.6195, 0.0891, 0.9335], ["Ti", 0.5966, 0.8411, 0.6724], ["Zr", 0.6893, 0.0066, 0.6062], ["O", 0.9, 0.5516, 0.741], ["O", 0.4376, 0.3493, 0.957], ["O", 0.8484, 0.446, 0.6754], ["Ti", 0.0553, 0.6728, 0.5286], ["O", 0.3678, 0.4949, 0.5413], ["O", 0.7461, 0.9217, 0.8038], ["Ti", 0.0288, 0.8711, 0.6666], ["O", 0.977, 0.2577, 0.9415], ["Ti", 0.8941, 0.1319, 0.6719], ["Ti", 0.3509, 0.6998, 0.907], ["Ti", 0.7034, 0.2464, 0.7571], ["Zr", 0.0664, 0.275, 0.5946], ["O", 0.9759, 0.0002, 0.9368], ["Ti", 0.5794, 0.4963, 0.7825], ["O", 0.1453, 0.59, 0.7765], ["O", 0.3055, 0.3576, 0.8737], ["O", 0.2541, 0.9789, 0.9389], ["O", 0.8886, 0.7818, 0.7728], ["O", 0.1427, 0.389, 0.6355], ["Zr", 0.9754, 0.6318, 0.7912], ["O", 0.7696, 0.9129, 0.5602], ["O", 0.017, 0.4973, 0.9076], ["O", 0.3197, 0.7175, 0.4841], ["O", 0.866, 0.9138, 0.4562], ["O", 0.2804, 0.6447, 0.8449], ["O", 0.6844, 0.719, 0.8733], ["Zr", 0.7804, 0.0135, 0.5052], ["O", 0.4269, 0.5395, 0.7751], ["O", 0.915, 0.9752, 0.6837], ["Ti", 0.7882, 0.7457, 0.5774], ["O", 0.6767, 0.6218, 0.7879], ["O", 0.0881, 0.6446, 0.9848], ["Zr", 0.1885, 0.8272, 0.8442], ["O", 0.6157, 0.4452, 0.8348], ["O", 0.8337, 0.6607, 0.6206], ["O", 0.7167, 0.7347, 0.7007], ["O", 0.0898, 0.1007, 0.4523], ["O", 0.2878, 0.9179, 0.5757], ["O", 0.461, 0.0714, 0.9429], ["O", 0.1595, 0.6282, 0.5677], ["O", 0.0933, 0.2103, 0.8678], ["O", 0.5943, 0.2736, 0.6089], ["Zr", 0.8508, 0.6223, 0.6802], ["O", 0.054, 0.3545, 0.7208], ["O", 0.2041, 0.3661, 0.5611], ["Ti", 0.2867, 0.3682, 0.6576], ["O", 0.3569, 0.8477, 0.8745], ["O", 0.6361, 0.0512, 0.4743], ["Ti", 0.0519, 0.1492, 0.507], ["O", 0.3883, 0.9517, 0.4838], ["O", 0.4435, 0.8296, 0.6485], ["O", 0.0898, 0.9576, 0.8671], ["O", 0.298, 0.1067, 0.8722], ["O", 0.6404, 0.9868, 0.6695], ["Ti", 0.9652, 0.2448, 0.8216], ["Ti", 0.1909, 0.9793, 0.7432], ["O", 0.8281, 0.9073, 0.874], ["O", 0.9386, 0.0942, 0.8097], ["O", 0.6351, 0.1686, 0.9809], ["O", 0.6407, 0.2122, 0.8966], ["Ti", 0.8748, 0.8859, 0.9315], ["O", 0.3825, 0.3795, 0.466], ["O", 0.4791, 0.0226, 0.8065], ["Zr", 0.7025, 0.7845, 0.7648], ["Ti", 0.9018, 0.3897, 0.725], ["Ti", 0.6656, 0.8733, 0.8558], ["O", 0.0922, 0.6206, 0.4679], ["O", 0.6595, 0.8234, 0.6175], ["O", 0.6561, 0.3971, 0.7468]]}, "structure_after_r2scan": {"lattice_angstrom": [[11.336, 0.0, 0.0], [0.0, 11.336, 0.0], [0.0, 0.0, 32.237]], "sites_fractional": [["Ga", 0.9893, 0.9906, 0.425], ["Ga", 0.2166, 0.2137, 0.4371], ["Ga", 0.9967, 0.5094, 0.4387], ["Ga", 0.2234, 0.6977, 0.4405], ["Ga", 0.5012, 0.0045, 0.4458], ["Ga", 0.8114, 0.2653, 0.4433], ["Ga", 0.4917, 0.4844, 0.4428], ["Ga", 0.7638, 0.7953, 0.4341], ["As", 0.1211, 0.3739, 0.397], ["As", 0.3755, 0.1229, 0.3985], ["As", 0.1326, 0.8582, 0.3966], ["As", 0.3726, 0.6093, 0.3954], ["As", 0.6375, 0.3671, 0.4037], ["As", 0.8728, 0.1302, 0.3873], ["As", 0.6084, 0.8799, 0.3933], ["As", 0.868, 0.6341, 0.3974], ["Ga", 0.003, 0.2548, 0.349], ["Ga", 0.2529, 0.9962, 0.3531], ["Ga", 0.9997, 0.7478, 0.3514], ["Ga", 0.2474, 0.4938, 0.3509], ["Ga", 0.5044, 0.2519, 0.3549], ["Ga", 0.7408, 0.9977, 0.3499], ["Ga", 0.4931, 0.744, 0.3516], ["Ga", 0.7459, 0.4975, 0.3543], ["As", 0.125, 0.125, 0.3077], ["As", 0.375, 0.375, 0.3077], ["As", 0.125, 0.625, 0.3077], ["As", 0.375, 0.875, 0.3077], ["As", 0.625, 0.125, 0.3077], ["As", 0.875, 0.375, 0.3077], ["As", 0.625, 0.625, 0.3077], ["As", 0.875, 0.875, 0.3077], ["Ga", 0.0, 0.0, 0.2637], ["Ga", 0.25, 0.25, 0.2637], ["Ga", 0.0, 0.5, 0.2637], ["Ga", 0.25, 0.75, 0.2637], ["Ga", 0.5, 0.0, 0.2637], ["Ga", 0.75, 0.25, 0.2637], ["Ga", 0.5, 0.5, 0.2637], ["Ga", 0.75, 0.75, 0.2637], ["As", 0.125, 0.375, 0.2198], ["As", 0.375, 0.125, 0.2198], ["As", 0.125, 0.875, 0.2198], ["As", 0.375, 0.625, 0.2198], ["As", 0.625, 0.375, 0.2198], ["As", 0.875, 0.125, 0.2198], ["As", 0.625, 0.875, 0.2198], ["As", 0.875, 0.625, 0.2198], ["Ga", 0.0, 0.25, 0.1758], ["Ga", 0.25, 0.0, 0.1758], ["Ga", 0.0, 0.75, 0.1758], ["Ga", 0.25, 0.5, 0.1758], ["Ga", 0.5, 0.25, 0.1758], ["Ga", 0.75, 0.0, 0.1758], ["Ga", 0.5, 0.75, 0.1758], ["Ga", 0.75, 0.5, 0.1758], ["As", 0.125, 0.125, 0.1319], ["As", 0.375, 0.375, 0.1319], ["As", 0.125, 0.625, 0.1319], ["As", 0.375, 0.875, 0.1319], ["As", 0.625, 0.125, 0.1319], ["As", 0.875, 0.375, 0.1319], ["As", 0.625, 0.625, 0.1319], ["As", 0.875, 0.875, 0.1319], ["Ga", 0.0017, 0.0032, 0.0877], ["Ga", 0.2516, 0.2517, 0.0855], ["Ga", 0.0014, 0.4956, 0.0889], ["Ga", 0.2531, 0.7526, 0.0878], ["Ga", 0.499, 0.001, 0.0869], ["Ga", 0.7503, 0.251, 0.0867], ["Ga", 0.4978, 0.5, 0.0883], ["Ga", 0.7446, 0.7527, 0.0895], ["As", 0.1232, 0.3793, 0.0402], ["As", 0.3851, 0.1319, 0.0407], ["As", 0.137, 0.886, 0.0439], ["As", 0.3764, 0.6272, 0.0432], ["As", 0.6297, 0.3851, 0.0453], ["As", 0.8788, 0.1262, 0.0419], ["As", 0.6154, 0.8667, 0.0432], ["As", 0.8689, 0.6203, 0.0508], ["Ga", 0.0203, 0.2325, 0.997], ["Ga", 0.2482, 0.0231, 0.9971], ["Ga", 0.9937, 0.753, 0.0157], ["Ga", 0.2203, 0.5405, 0.0014], ["Ga", 0.5174, 0.2613, 0.9993], ["Ga", 0.7709, 0.9685, 0.0079], ["Ga", 0.5253, 0.7149, 0.996], ["Ga", 0.7415, 0.521, 0.0006], ["O", 0.8905, 0.5683, 0.833], ["O", 0.3299, 0.8028, 0.7853], ["Ti", 0.4436, 0.8717, 0.5945], ["Ti", 0.7484, 0.2634, 0.5813], ["Ti", 0.3128, 0.6355, 0.7919], ["O", 0.1523, 0.838, 0.5207], ["O", 0.5237, 0.0192, 0.593], ["Ti", 0.4515, 0.1345, 0.7664], ["O", 0.7674, 0.4559, 0.8928], ["Ti", 0.4751, 0.1848, 0.5928], ["O", 0.5695, 0.8518, 0.7341], ["O", 0.1554, 0.132, 0.7362], ["O", 0.9629, 0.0005, 0.5228], ["Ti", 0.8962, 0.4018, 0.5276], ["O", 0.8764, 0.8454, 0.9909], ["O", 0.4555, 0.5695, 0.9007], ["O", 0.1714, 0.9062, 0.6972], ["O", 0.9502, 0.7376, 0.9237], ["Ti", 0.2763, 0.4959, 0.5802], ["O", 0.8676, 0.1629, 0.4851], ["Ti", 0.3782, 0.4417, 0.9202], ["O", 0.3408, 0.2304, 0.7909], ["Ti", 0.4708, 0.8867, 0.7782], ["O", 0.8938, 0.4013, 0.4665], ["Ti", 0.0744, 0.6434, 0.9274], ["Zr", 0.9484, 0.9241, 0.8212], ["O", 0.192, 0.7384, 0.9059], ["O", 0.8498, 0.4371, 0.9692], ["O", 0.4353, 0.2269, 0.5418], ["O", 0.0339, 0.1716, 0.6464], ["O", 0.686, 0.805, 0.4854], ["O", 0.4787, 0.7882, 0.5459], ["O", 0.2653, 0.5377, 0.9446], ["O", 0.149, 0.1423, 0.9789], ["O", 0.7405, 0.9749, 0.9497], ["O", 0.0215, 0.2945, 0.5273], ["O", 0.9047, 0.3276, 0.5885], ["Ti", 0.0694, 0.9324, 0.5584], ["O", 0.7288, 0.123, 0.5555], ["Ti", 0.255, 0.2464, 0.8441], ["O", 0.7047, 0.6524, 0.5521], ["O", 0.0396, 0.908, 0.6135], ["O", 0.803, 0.136, 0.6294], ["Ti", 0.721, 0.3108, 0.8598], ["O", 0.4257, 0.7642, 0.953], ["O", 0.5802, 0.9686, 0.8857], ["Ti", 0.3261, 0.842, 0.5164], ["O", 0.3724, 0.0082, 0.7419], ["O", 0.6994, 0.2278, 0.811], ["Zr", 0.1141, 0.0929, 0.9161], ["O", 0.2167, 0.2329, 0.4933], ["O", 0.5774, 0.813, 0.8117], ["O", 0.1136, 0.1029, 0.5603], ["O", 0.0018, 0.7298, 0.6814], ["Ti", 0.1967, 0.2827, 0.7475], ["O", 0.8413, 0.2287, 0.7155], ["O", 0.1375, 0.3094, 0.8027], ["O", 0.3585, 0.2198, 0.6286], ["O", 0.0457, 0.7597, 0.8352], ["O", 0.3613, 0.4798, 0.6297], ["Ti", 0.5981, 0.7002, 0.5138], ["O", 0.6396, 0.6212, 0.9763], ["O", 0.897, 0.3311, 0.7821], ["O", 0.5829, 0.1816, 0.7388], ["O", 0.9611, 0.7746, 0.5526], ["O", 0.8836, 0.2868, 0.8671], ["Ti", 0.9133, 0.3912, 0.9219], ["O", 0.7418, 0.3624, 0.5369], ["O", 0.1327, 0.9299, 0.7897], ["Ti", 0.7462, 0.5758, 0.8543], ["O", 0.5645, 0.5861, 0.4794], ["O", 0.3157, 0.3291, 0.7127], ["Ti", 0.3354, 0.3313, 0.5159], ["Ti", 0.3943, 0.0007, 0.9024], ["O", 0.9554, 0.548, 0.5321], ["Ti", 0.6307, 0.0935, 0.9334], ["Ti", 0.618, 0.8352, 0.6731], ["Zr", 0.7052, 0.0007, 0.6069], ["O", 0.9203, 0.5556, 0.7409], ["O", 0.4442, 0.3505, 0.9583], ["O", 0.8673, 0.4432, 0.6769], ["Ti", 0.0674, 0.6682, 0.5287], ["O", 0.38, 0.4836, 0.5407], ["O", 0.7627, 0.9261, 0.8048], ["Ti", 0.035, 0.8783, 0.6688], ["O", 0.9883, 0.2531, 0.941], ["Ti", 0.9046, 0.1323, 0.673], ["Ti", 0.3596, 0.7007, 0.9087], ["Ti", 0.7184, 0.2527, 0.7561], ["Zr", 0.0749, 0.2642, 0.5934], ["O", 0.9853, 0.9994, 0.9401], ["Ti", 0.5961, 0.502, 0.7829], ["O", 0.1656, 0.6007, 0.775], ["O", 0.3184, 0.3594, 0.8745], ["O", 0.2613, 0.9886, 0.9388], ["O", 0.9064, 0.7888, 0.7731], ["O", 0.1555, 0.3702, 0.6365], ["Zr", 0.9962, 0.6401, 0.7902], ["O", 0.7635, 0.9032, 0.5573], ["O", 0.0285, 0.4968, 0.9095], ["O", 0.3193, 0.7126, 0.4862], ["O", 0.8658, 0.915, 0.4532], ["O", 0.295, 0.6519, 0.8449], ["O", 0.705, 0.7225, 0.8725], ["Zr", 0.7739, 0.0045, 0.5029], ["O", 0.4451, 0.5485, 0.7754], ["O", 0.9205, 0.9784, 0.6888], ["Ti", 0.81, 0.742, 0.5795], ["O", 0.6958, 0.6256, 0.7904], ["O", 0.0937, 0.6453, 0.985], ["Zr", 0.2019, 0.8368, 0.846], ["O", 0.6307, 0.449, 0.8346], ["O", 0.8581, 0.6398, 0.6181], ["O", 0.7335, 0.727, 0.7035], ["O", 0.0897, 0.0991, 0.4529], ["O", 0.3009, 0.9001, 0.5775], ["O", 0.4728, 0.0754, 0.9435], ["O", 0.1732, 0.6199, 0.5658], ["O", 0.1086, 0.2131, 0.8684], ["O", 0.6032, 0.267, 0.6081], ["Zr", 0.8653, 0.6198, 0.679], ["O", 0.0786, 0.3626, 0.7221], ["O", 0.2155, 0.3553, 0.5616], ["Ti", 0.3015, 0.3522, 0.6558], ["O", 0.3676, 0.8512, 0.8765], ["O", 0.6314, 0.0541, 0.4738], ["Ti", 0.0401, 0.146, 0.5058], ["O", 0.3888, 0.9483, 0.4832], ["O", 0.4783, 0.8073, 0.645], ["O", 0.0977, 0.9637, 0.8688], ["O", 0.3174, 0.1066, 0.8694], ["O", 0.6407, 0.9857, 0.668], ["Ti", 0.9832, 0.2485, 0.822], ["Ti", 0.2069, 0.9829, 0.7436], ["O", 0.8415, 0.9154, 0.875], ["O", 0.9559, 0.099, 0.8092], ["O", 0.645, 0.1722, 0.9809], ["O", 0.654, 0.2181, 0.8963], ["Ti", 0.8829, 0.8869, 0.9326], ["O", 0.3912, 0.3759, 0.4659], ["O", 0.501, 0.0311, 0.8039], ["Zr", 0.721, 0.7876, 0.7659], ["Ti", 0.9251, 0.3937, 0.7265], ["Ti", 0.6807, 0.8783, 0.8561], ["O", 0.095, 0.6197, 0.469], ["O", 0.7172, 0.8214, 0.6246], ["O", 0.6722, 0.4046, 0.7468]]}, "definitions": "The barrier for holes is the channel's valence edge less the insulator's, and that for electrons is the insulator's conduction edge less the channel's. By our own rule, the glass's valence edge passes over one filled level for every 20 anions, which in oxides usually puts it 0.2 to 0.7 eV under the highest, and with nitrogen can put it further. Its conduction edge passes over up to as many empty levels that are spread over fewer than ten atoms.", "run_times": ["r²SCAN and HSE06 on the channel's crystal in our DFT code (8 atoms): 46 s on 16 vCPUs (Intel Xeon).", "melt, quench and vibrations of the glass with PET-MAD, 6 runs (105 atoms): 916 to 2,461 s each on 4 vCPUs (AMD EPYC, Intel Xeon).", "r²SCAN relaxation of the glass in our DFT code, 6 runs (105 atoms): 199 to 940 s each on 16 vCPUs (AMD EPYC, Intel Xeon).", "levels of the glass in our DFT code, once with HSE06 and twice with dielectric-dependent PBE0, 6 runs (105 atoms): 274 to 733 s each on 16 vCPUs (AMD EPYC, Intel Xeon).", "melt and quench of the insulator on the channel with PET-MAD, 10 runs (235 atoms): 598 to 2,184 s each on 16 vCPUs (AMD EPYC, Intel Xeon).", "r²SCAN relaxation of the stack in our DFT code, 10 runs (235 atoms): 234 to 492 s each on 16 vCPUs (AMD EPYC, Intel Xeon)."]}